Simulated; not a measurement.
{"formula": "CsSrVSe4", "space_group": "P2_1/m", "property": "electric field gradients and quadrupole couplings", "method": {"name": "r²SCAN+rVV10", "program": "dft", "known_error": "In our tests on 74 crystals, 83 quadrupole couplings of various elements lay typically 10% from the measured ones, and within 25% four times in five, though small ones can be far off."}, "notes": ["The gradients are for atoms at rest. Vzz is the tensor's principal value of largest size. A coupling is the size of eQVzz/h, for the isotope's tabulated quadrupole moment Q (Stone, IAEA, INDC(NDS)-0833, 2021). A site's number counts its element's sites in the structure's order.", "The remaining notes are on the crystal's structure and ground state.", "The gap in r²SCAN+rVV10 is typically 20 to 30% too narrow, by our tests."], "caution": "Some of these results are doubtful; see the notes after them.", "structure": {"cell": {"a": 6.677, "b": 7.067, "c": 9.96, "beta": 110.24}, "sites": [["Cs", "2e", 0.1964, 0.25, 0.42], ["Sr", "2e", 0.2799, 0.25, 0.9661], ["V", "2e", 0.6824, 0.25, 0.8113], ["Se", "2e", 0.8723, 0.25, 0.0493], ["Se", "2e", 0.893, 0.25, 0.676], ["Se", "4f", 0.4625, 0.5058, 0.7616]], "relaxed_in": "r²SCAN+rVV10", "starting_structure": "a calculated one from the Alexandria database"}, "values": {"sites": {"Cs": {"Vzz_1e21_V_per_m2": 4.14, "asymmetry": 0.17, "isotope": "133Cs", "quadrupole_coupling_size_MHz": 0.343, "highest_NQR_line_MHz": 0.073}, "Sr": {"Vzz_1e21_V_per_m2": 4.05, "asymmetry": 0.72, "isotope": "87Sr", "quadrupole_coupling_size_MHz": 29.8, "highest_NQR_line_MHz": 4.76}, "V": {"Vzz_1e21_V_per_m2": -1.36, "asymmetry": 0.18, "Vzz_axis": "at 17° to its shortest bond (to Se)", "isotope": "51V", "quadrupole_coupling_size_MHz": 1.71, "highest_NQR_line_MHz": 0.365}, "Se1": {"Vzz_1e21_V_per_m2": 1.56, "asymmetry": 0.67}, "Se2": {"Vzz_1e21_V_per_m2": -2.8, "asymmetry": 0.94}, "Se3": {"Vzz_1e21_V_per_m2": 2.9, "asymmetry": 0.85}}}, "ground_state": {"method": "r²SCAN+rVV10", "program": "dft", "energy_above_hull_meV_per_atom": 0, "magnetic_order": "none"}, "notes_on_the_results": {"notes": ["By Löwdin's projections, V's d orbitals hold 3.75 electrons, and dxy + dx²−y² − (dxz + dyz)/2 − dz² is −0.05, with z along the axis of Vzz. These counts move charge from anions to cations, so they compare only between sites with like neighbours, and to about 0.03 electron. A positive imbalance makes Vzz more positive, but uneven p orbitals, which aren't counted, often outweigh it.", "Where the asymmetry is near 1, Vzz's sign and axis say little."]}, "run_times": {"this_property": ["r²SCAN+rVV10 single point with electric field gradients (14 atoms, 90 k-points): 16 s on 16 vCPUs (Intel Xeon).", "r²SCAN+rVV10 single point (14 atoms, 90 k-points): 26 s on 16 vCPUs (Intel Xeon).", "Together these used 11 vCPU-minutes."]}}